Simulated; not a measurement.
{"formula": "MgGa12Al6", "space_group": "R-3", "property": "optical response and colour of a metal", "method": {"name": "r²SCAN", "program": "dft", "known_error": "In our tests on 21 metals, its reflectance near 633 nm missed the measured one by 4 percentage points in the median, but by 19 to 28 in copper, TiN and AuAl₂, and in an earlier test by 38 in VN."}, "notes": ["The spectrum is that of independent particles, without local fields or spin–orbit coupling. The free electrons' damping isn't calculated, but taken as 0.1 eV. The transitions between bands are smeared by 0.1 eV, and their lifetimes, which would smooth peaks and dips, are left out.", "A reflectance is a flat surface's at normal incidence, and the colour is that of its mirror reflection in daylight. They and ε are means over polarisations. The film is free-standing and has that mean ε, and the sunlight is AM1.5G. The sphere is far smaller than the wavelength, and a value for a range is a mean over photon energy.", "The lowest plasmon is taken as the first energy at which ε₁ rises through zero with an ε₂ under 2, or under 5 if that zero is sharp. The strongest peak of energy loss can lie far higher. Over 8 eV ε₁ often grazes zero, so the plasmon can be many eV wide, and another zero could have counted. Its energy hasn't been tested against measurement."], "structure": {"cell": {"a": 12.589, "c": 7.082}, "sites": [["Mg", "3a", 0, 0, 0], ["Ga", "18f", 0.0134, 0.1413, 0.6636], ["Ga", "18f", 0.0652, 0.5611, 0.6697], ["Al", "18f", 0.0332, 0.2788, 0.3285]], "relaxed_in": "r²SCAN", "starting_structure": "a calculated one from the Alexandria database"}, "values": {"unscreened_plasma_energy_of_free_electrons_eV": 8.84, "least_unscreened_plasma_energy_over_polarisations_eV": 8.75, "polarisation_of_plasmon_and_onset": "none, as they are those of the mean ε", "lowest_plasmon_eV": 14.28, "interband_onset_eV": null, "reflectance_percent": {"450 nm": 93, "550 nm": 93, "633 nm": 93, "650 nm": 93}, "permittivity_at_633_nm": {"ε1": -61, "ε2": 18}, "interband_ε2": {"0.5 eV": 334, "0.75 eV": 162, "1 eV": 96, "1.25 eV": 60, "1.5 eV": 38, "2 eV": 16, "3 eV": 4.8, "5 eV": 0.98}, "plasmonic_quality_−ε1/ε2_at_633_nm": 3.4, "colour_CIELAB": {"L*": 97, "a*": 0, "b*": 0, "C*": 0}, "sunlight_absorbed_by_an_opaque_piece_percent": 7, "daylight_through_a_10_nm_film_percent": 8, "width_of_hyperbolic_range_eV": 0.0, "absorption_of_a_small_sphere_in_water_um2_per_um3": {"400 to 700 nm": 1.8, "700 to 1350 nm": 0.51}, "mean_interband_ε2_from_800_to_2500_nm": 118}, "ground_state": {"method": "r²SCAN", "program": "dft", "energy_above_hull_meV_per_atom": 106, "magnetic_order": "none"}, "notes_on_the_results": {"notes": ["The free electrons' plasma energy is 8.84 eV (8.8 across c and 9.0 along c). With the transitions between bands, the lowest plasmon lies at 14.28 eV, where the mean ε₁ rises through zero and ε₂, with the free electrons' part, is 0.04.", "The mean ε₂ of the transitions between bands is already over 1 at 0.3 eV, the lowest energy that is looked at, so no onset is given. A clear window, in which it stays under 1 just above the plasmon, is looked for only where the plasmon lies under 5 eV.", "The absorption of a small sphere of it in water has no strong, clear peak between 0.5 and 5 eV, but rises to 18 μm² per μm³ by 5 eV. The sphere's plasmon needs ε₁ near −3.5 and a small ε₂."]}, "run_times": {"this_property": ["r²SCAN single point with independent-particle optics (19 atoms, 6×6×6 k-mesh, 196 bands, k·p interpolation between the k-points): 89 s on 16 vCPUs (AMD EPYC)."]}}